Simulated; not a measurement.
{"formula": "C7H5I2O2Re", "space_group": "C2/m", "property": "Bader charges", "method": {"name": "r²SCAN+rVV10, with Bader's analysis of the density", "program": "our DFT code", "known_error": "In our tests on over 100 crystals, our DFT code's and VASP's mean charges of an element differed by 0.01 e in the median, and by about 0.3 e at most, in perchlorates, where our DFT code's match a calculation with all the electrons."}, "notes": ["Sites are numbered by element in the order of the structure's list, and are given only where an element's atoms differ by 0.05 e or more.", "A Bader charge is not an oxidation state: in a salt it's usually smaller, and in an alloy it also counts how the atoms share the space.", "Our own script averages the atoms' charges, and gives any maximum of the density on a bond between two like atoms of a non-metal or metalloid to those atoms.", "The values leave out spin–orbit coupling.", "The remaining notes are on the crystal's structure and ground state.", "In a crystal of molecules, the gap in r²SCAN+rVV10 was typically 35 to 45% narrower than by G₀W₀ in our tests."], "structure": {"cell": {"a": 13.172, "b": 9.069, "c": 9.122, "beta": 108.4}, "sites": [["Re", "4i", 0.2331, 0, 0.243], ["H", "4i", 0.4194, 0, 0.1111], ["H", "8j", 0.1009, 0.2594, 0.7297], ["H", "8j", 0.1397, 0.3503, 0.4711], ["C", "4i", 0.405, 0, 0.2212], ["C", "8j", 0.1064, 0.3722, 0.695], ["C", "8j", 0.1279, 0.4204, 0.5599], ["C", "8j", 0.1381, 0.1675, 0.185], ["O", "8j", 0.0867, 0.2724, 0.1568], ["I", "4i", 0.129, 0, 0.4677], ["I", "4i", 0.1839, 0, 0.9226]], "relaxed_in": "r²SCAN+rVV10", "starting_structure": "a measured one from the Crystallography Open Database"}, "values": {"mean_charges_e": {"Re": 1.23, "H": 0.13, "C": 0.15, "O": -1.19, "I": -0.3}, "charges_of_unlike_sites_e": {"C1": -0.14, "C2": -0.15, "C3": -0.17, "C4": 0.92}, "mean_basin_volumes_Å3": {"Re": 15.1, "H": 6.2, "C": 10.3, "O": 20.7, "I": 47.2}}, "ground_state": {"method": "r²SCAN+rVV10", "program": "our DFT code", "energy_above_hull_meV_per_atom": 209, "magnetic_order": "none"}, "run_times": {"this_property": ["Our DFT code, r²SCAN+rVV10 single point with Bader charges (34 atoms, 72 k-points): 42 s on 16 vCPUs (Intel Xeon)."]}}